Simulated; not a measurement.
{"formula": "Li2ZnGe", "space_group": "F-43m", "property": "the gap in a hybrid whose share of exact exchange follows the crystal's screening", "method": {"name": "a dielectric-dependent hybrid, starting from the crystal as relaxed in r²SCAN", "program": "dft", "run_in": "DD-r²SCANH with spin–orbit coupling", "in_general": "DD-r²SCANH is r²SCAN with a share 1/ε∞ of exact exchange at every range. Elements beyond Ni bring spin–orbit coupling, except beside some lanthanides. Zero-point motion, narrowing wide gaps by up to 1 eV, is omitted. Allowing for both, over 39 solids (Riemelmoser et al., 2026, Nat. Commun. 17, 8323) its mean error was 0.1 eV for gaps under 4.5 eV and 0.4 above. HSE06 rivals it only below 2 eV. The DFT code gives the permittivity and the levels, and our own scripts find the band edges among them.", "caveats": ["This hybrid has no fitted number, but its authors chose r²SCAN as its base by agreement with measured band gaps, and this crystal may have been among those compared."]}, "notes": ["The DFT code calculated the crystal as relaxed in r²SCAN, with no atom moved, in the dielectric-dependent hybrid DD-r²SCANH, which here is r²SCAN with 4.6% exact exchange at every range.", "That share is the inverse of the electronic permittivity, which by perturbation theory in r²SCAN is 21.7."], "values": {"band_gap_by_DD-r²SCANH_in_eV": 0.37, "excess_of_the_least_direct_gap_over_the_band_gap_by_DD-r²SCANH_in_eV": 0.74, "electronic_permittivity_by_r²SCAN": 21.67}, "structure": {"cell": {"a": 6.099}, "sites": [["Li", "4a", 0, 0, 0], ["Li", "4c", 0.25, 0.25, 0.25], ["Zn", "4b", 0.5, 0.5, 0.5], ["Ge", "4d", 0.75, 0.75, 0.75]], "relaxed_in": "r²SCAN", "starting_structure": "a measured one from the Crystallography Open Database"}, "notes_on_the_results": {"notes": ["Band gap in DD-r²SCANH, with spin–orbit coupling: 0.37 eV, indirect, from Γ to X. The least direct gap is 1.11 eV, at Γ. Without the coupling the band gap is 0.44 eV."]}, "run_times": {"this_calculation": ["r²SCAN DFPT permittivity and Born charges with their ground state (4 atoms, 7×7×7 k-mesh, 11×11×11 k-mesh for the density and further k-points of its own for the field's response): 15 s on 4 vCPUs (AMD EPYC).", "r²SCAN-based global hybrid single point (4 atoms, 7×7×7 k-mesh): 9 s on 16 vCPUs (Intel Xeon).", "r²SCAN-based global hybrid single point with band energies (4 atoms, 7×7×7 k-mesh, bands at 3 k-points): 16 s on 16 vCPUs (AMD EPYC).", "r²SCAN+SOC single point with band energies (4 atoms, 6×6×6 k-mesh, with a search for the band edges over many further k-points): 4 s on 4 vCPUs (AMD EPYC).", "r²SCAN-based global hybrid+SOC single point (4 atoms, 7×7×7 k-mesh): 68 s on 16 vCPUs (Intel Xeon).", "r²SCAN-based global hybrid+SOC single point with band energies (4 atoms, 7×7×7 k-mesh, bands at 1 k-point): 54 s on 16 vCPUs (AMD EPYC).", "Together these used 40 vCPU-minutes."]}}